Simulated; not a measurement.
{"formula": "BaSm2PtO5", "space_group": "P4/mbm", "property": "phonon spectrum", "method": {"name": "harmonic phonons by finite displacements in r²SCAN", "program": "Our DFT code for the forces and phonopy 4.13 for the interpolation, with our own scripts for the force constants and sums", "known_error": "In our tests of r²SCAN on insulators without moments, the highest optical frequency at Γ, without any longitudinal shift, was typically 1.3% from the measured one (91 crystals) and the entropy at 298 K 1.2% (62), with nine in ten within about 6 and 4%, but one soft polar mode was 30% too low."}, "notes": ["The force constants are from frozen waves at 6 distinct wavevectors, on a superlattice that is at least 11 Å across.", "The LO–TO splitting is from Born charges and ε∞ found by perturbation theory in our DFT code with r²SCAN.", "The sums over the modes are given whether or not the crystal survives to each temperature, and leave out anharmonicity and thermal expansion.", "The sums also lack the part of the 4f electrons that are held in the core.", "An instability between the calculated wavevectors could be missed, as could a weak one to a uniform strain.", "The Debye temperature is that of a Debye spectrum with the same mean frequency, and can lie far from the usual one, which rests on the sound waves.", "The dispersion's lines are in the reciprocal axes of the conventional cell, and run from Γ up to the wave that doubles the primitive cell. A point with * is interpolated, which is least sure for the lowest branches, and can make a real mode imaginary. At ζ = 0 the longitudinal modes have their shift for that direction.", "Our tests of these vibrations against measurement had no crystal with a partly filled 4f shell in the core.", "The values leave out spin–orbit coupling.", "The remaining notes are on the crystal's structure and ground state.", "Sm is calculated as trivalent, with its 4f electrons held in the core, so their moment and levels are left out. Its PAW file is pslibrary's, regenerated with an added f projector that was set by agreement with VASP.", "Sm's empty 4f level may really lie below the conduction band, and narrow the gap.", "The gap in r²SCAN is usually too narrow, unless a real 4f level lies inside it.", "With spin–orbit coupling a gap in r²SCAN is usually too narrow, so it needn't be nearer the real one than the gap without.", "The ground state's values with spin–orbit coupling are our DFT code's without it, plus the changes that VASP finds in r²SCAN, since our DFT code can't add it with our PAW files that hold 4f electrons in the core."], "caution": "The crystal's structure or ground state is in some doubt; see the notes after the results.", "values": {"has_imaginary_modes": false, "highest_frequency_cm-1": 728, "optical_frequencies_at_gamma_cm-1": [80, 81, 81, 86, 86, 94, 94, 108, 108, 110, 118, 118, 137, 137, 137, 140, 158, 163, 173, 173, 175, 175, 181, 225, 225, 225, 233, 243, 243, 255, 268, 286, 316, 316, 329, 329, 356, 357, 358, 368, 380, 425, 425, 583, 595, 654, 654, 661, 661, 716, 728], "frequencies_at_zone_boundary_cm-1": {"X": [58, 58, 63, 63, 89, 89, 94, 94, 100, 100, 105, 105, 116, 116, 125, 125, 138, 138, 148, 148, 156, 156, 164, 164, 196, 196, 200, 200, 220, 220, 247, 247, 281, 281, 327, 327, 335, 335, 349, 349, 360, 360, 397, 397, 422, 422, 588, 588, 662, 662, 673, 673, 723, 723], "Z": [63, 63, 68, 70, 70, 80, 83, 83, 89, 99, 103, 103, 116, 116, 118, 138, 148, 151, 151, 153, 155, 155, 174, 179, 179, 183, 194, 229, 231, 231, 273, 277, 277, 278, 289, 289, 295, 320, 337, 337, 374, 381, 406, 407, 431, 431, 587, 587, 638, 690, 697, 697, 701, 717], "M": [66, 66, 79, 79, 86, 86, 88, 88, 104, 104, 108, 108, 112, 112, 112, 112, 135, 135, 152, 152, 156, 156, 168, 168, 176, 176, 178, 178, 191, 191, 280, 280, 313, 313, 314, 314, 344, 344, 350, 350, 358, 358, 364, 364, 455, 455, 589, 589, 655, 655, 661, 661, 727, 727], "A": [72, 72, 79, 79, 83, 83, 89, 89, 100, 100, 114, 114, 115, 115, 142, 142, 144, 144, 163, 163, 174, 174, 197, 197, 202, 202, 212, 212, 215, 215, 220, 220, 289, 289, 304, 304, 317, 317, 359, 359, 365, 365, 374, 374, 415, 415, 587, 587, 665, 665, 696, 696, 698, 698], "R": [74, 74, 75, 75, 79, 79, 93, 93, 100, 100, 112, 112, 117, 117, 125, 125, 142, 142, 151, 151, 165, 165, 178, 178, 201, 201, 218, 218, 225, 225, 261, 261, 273, 273, 292, 292, 312, 312, 366, 366, 369, 369, 388, 388, 418, 418, 588, 588, 657, 657, 700, 700, 703, 703]}, "dispersion_cm-1": {"(ζ, 0, 0)": {"ζ = 0": [0, 0, 0, 80, 81, 81, 85, 87, 94, 95, 108, 110, 118, 118, 118, 137, 137, 140, 152, 158, 163, 173, 174, 175, 175, 181, 225, 225, 233, 243, 243, 255, 268, 280, 286, 316, 321, 329, 356, 357, 357, 368, 380, 412, 425, 430, 583, 595, 654, 661, 661, 695, 716, 727], "ζ = 1/4*": [31, 36, 58, 76, 76, 83, 91, 92, 96, 101, 105, 107, 114, 117, 118, 133, 139, 146, 152, 152, 155, 165, 167, 177, 178, 190, 213, 218, 220, 230, 243, 254, 280, 283, 295, 324, 328, 341, 349, 358, 359, 361, 381, 410, 424, 426, 584, 593, 660, 661, 661, 688, 719, 726], "ζ = 1/2": [58, 58, 63, 63, 89, 89, 94, 94, 100, 100, 105, 105, 116, 116, 125, 125, 138, 138, 148, 148, 156, 156, 164, 164, 196, 196, 200, 200, 220, 220, 247, 247, 281, 281, 327, 327, 335, 335, 349, 349, 360, 360, 397, 397, 422, 422, 588, 588, 662, 662, 673, 673, 723, 723]}, "(ζ, ζ, 0)": {"ζ = 0": [0, 0, 0, 80, 81, 81, 85, 87, 94, 95, 108, 110, 118, 118, 118, 137, 137, 140, 152, 158, 163, 173, 174, 175, 175, 181, 225, 225, 233, 243, 243, 255, 268, 280, 286, 316, 321, 329, 356, 357, 357, 368, 380, 412, 425, 430, 583, 595, 654, 661, 661, 695, 716, 727], "ζ = 1/4*": [42, 42, 73, 78, 78, 84, 90, 93, 97, 102, 110, 111, 112, 113, 116, 130, 134, 148, 152, 154, 157, 162, 165, 173, 176, 180, 191, 203, 204, 221, 247, 271, 293, 297, 298, 330, 335, 342, 351, 354, 359, 359, 362, 402, 435, 439, 586, 592, 655, 661, 662, 679, 722, 727], "ζ = 1/2": [66, 66, 79, 79, 86, 86, 88, 88, 104, 104, 108, 108, 112, 112, 112, 112, 135, 135, 152, 152, 156, 156, 168, 168, 176, 176, 178, 178, 191, 191, 280, 280, 313, 313, 314, 314, 344, 344, 350, 350, 358, 358, 364, 364, 455, 455, 589, 589, 655, 655, 661, 661, 727, 727]}, "(0, 0, ζ)": {"ζ = 0": [0, 0, 0, 80, 81, 85, 85, 94, 94, 108, 108, 110, 111, 118, 118, 137, 137, 137, 140, 158, 163, 173, 173, 175, 175, 188, 225, 225, 225, 233, 243, 243, 255, 286, 296, 316, 316, 329, 329, 356, 357, 368, 380, 409, 425, 425, 583, 654, 654, 661, 661, 702, 716, 727], "ζ = 1/4*": [36, 36, 73, 74, 80, 82, 82, 91, 91, 103, 103, 111, 114, 115, 120, 120, 139, 139, 143, 157, 165, 165, 177, 185, 190, 190, 206, 206, 207, 231, 267, 271, 271, 286, 291, 302, 302, 334, 334, 335, 365, 376, 397, 407, 428, 428, 605, 611, 611, 689, 689, 701, 714, 717], "ζ = 1/2": [63, 63, 68, 70, 70, 80, 83, 83, 89, 99, 103, 103, 116, 116, 118, 138, 148, 151, 151, 153, 155, 155, 174, 179, 179, 183, 194, 229, 231, 231, 273, 277, 277, 278, 289, 289, 295, 320, 337, 337, 374, 381, 406, 407, 431, 431, 587, 587, 638, 690, 697, 697, 701, 717]}}, "density_of_states": {"bin_width_cm-1": 40, "percent_of_modes": [0, 7, 18, 12, 10, 7, 5, 7, 7, 6, 5, 0, 0, 0, 2, 3, 3, 6, 1]}, "mean_frequency_cm-1": 272, "mean_frequency_by_element_cm-1": {"Ba": 92, "Sm": 143, "Pt": 158, "O": 383}, "debye_temperature_of_the_mean_frequency_K": 522, "widest_gap_cm-1": 128, "branch_groups": [{"branches": 46, "range_cm-1": [0, 455], "kinetic_energy_percent": {"O": 48, "Sm": 26, "Ba": 13, "Pt": 13}}, {"branches": 8, "range_cm-1": [583, 728], "kinetic_energy_percent": {"O": 96}}], "zero_point_energy_meV_per_atom": 50.6, "vibrational_free_energy_meV_per_atom": {"50 K": 50, "100 K": 47, "200 K": 33, "298 K": 10, "600 K": -100, "1000 K": -303}, "vibrational_entropy_J_per_K_mol_atoms": {"50 K": 2.5, "100 K": 8.4, "200 K": 18.8, "298 K": 26.6, "600 K": 42.4, "1000 K": 54.7}, "isochoric_heat_capacity_J_per_K_mol_atoms": {"50 K": 5.4, "100 K": 11.7, "200 K": 18.1, "298 K": 21.0, "600 K": 23.7, "1000 K": 24.5}, "isochoric_specific_heat_at_298_K_J_per_g_K": 0.264, "mean_on_site_force_constant_N_per_m": {"Ba": 79, "Sm": 218, "Pt": 438, "O": 170}, "rms_displacement_along_one_axis_at_298_K_Å": {"Ba": 0.09, "Sm": 0.065, "Pt": 0.058, "O": 0.091}, "rms_displacement_along_one_axis_at_0_K_Å": {"Ba": 0.038, "Sm": 0.031, "Pt": 0.027, "O": 0.06}, "rms_displacement_by_axis_at_298_K_Å": {"Ba": {"c": 0.098, "perpendicular to c": 0.086}, "Sm": {"c": 0.069, "perpendicular to c": 0.063}, "Pt": {"c": 0.051, "perpendicular to c": 0.062}, "O": {"c": 0.087, "perpendicular to c": 0.093}}}, "structure": {"cell": {"a": 6.683, "c": 5.915}, "sites": [["Ba", "2a", 0, 0, 0], ["Sm", "4h", 0.1734, 0.6734, 0.5], ["Pt", "2d", 0, 0.5, 0], ["O", "2b", 0, 0, 0.5], ["O", "8k", 0.3603, 0.8603, 0.256]], "relaxed_in": "r²SCAN", "starting_structure": "a measured one from the Crystallography Open Database"}, "ground_state": {"method": "r²SCAN", "program": "our DFT code", "energy_above_hull_meV_per_atom": 0, "magnetic_order_without_4f_moments": "none"}, "notes_on_the_results": {"notes": ["The optical frequencies at Γ are without the shift of the longitudinal modes, which takes none above the highest.", "The zone's boundary is listed only where a wave doubles the cell. The softest mode there has 43% of its kinetic energy on Ba, 36% on Sm and 14% on Pt, and moves the atoms mostly along c. Ba moves furthest.", "The remaining notes are on the crystal's structure and ground state.", "The ground state's band edges weren't searched for again with spin–orbit coupling, so its gap with that may be too wide."]}, "run_times": {"this_property": ["Our DFT code, r²SCAN single point, 13 runs (18 atoms, 64 k-points): 18 to 54 s each on 4 vCPUs (AMD EPYC), summing to 8.6 min.", "Our DFT code, r²SCAN single point, 30 runs (36 atoms, 32 k-points): 19 to 35 s each on 16 vCPUs (AMD EPYC), summing to 14 min.", "Our DFT code, r²SCAN DFPT permittivity and Born charges with their ground state (18 atoms, 36 k-points, 128-point k-mesh for the field's response in a reduced basis): 2.0 min on 16 vCPUs (AMD EPYC).", "phonopy, phonon spectrum and thermal properties from given force constants (18 atoms): 3 s on 4 vCPUs (AMD EPYC).", "phonopy, phonon density of states from given force constants (18 atoms): 2 s on 4 vCPUs (AMD EPYC).", "phonopy, phonon dispersion from given force constants (18 atoms): 2 s on 4 vCPUs (AMD EPYC).", "Together these used 4.8 vCPU-hours."]}}